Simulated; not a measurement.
{"series": "A film of a wurtzite-type crystal (0001), 8 cation planes thick, at the polar bulk's lattice, between Ru(0001) electrodes, with 1/3 N removed for each outermost cation at the top face", "what_changes": "the film", "about": "These values are gathered from the members' own records, and the series may have further members that aren't given here. A pair of members is compared in the methods that have both. The methods disagree on it if two put it in opposite orders, each by more than any stated margin, and it's otherwise too close to tell if one is within that margin. Signs are counted likewise. A percentage is null where the mean size is within the margin. Agreement between methods doesn't show that they're right.", "quantities": [{"quantity": "the electron barrier at the top electrode, with the polarisation pointing towards it, with HSE06's band edges, in eV", "methods_and_checks": ["Each is a shorted, periodic stack at 0 K, relaxed in r²SCAN+rVV10 in VASP from one domain, with interfaces that the learned potential PET-MAD proposed. The other methods are single points on that structure. The electrodes are strained onto the film, by amounts and in cells that can differ between members. An alloy is one ordered arrangement. A stack with an electrode of pure Fe, Co or Ni has collinear spin, and any other has no spin, even if it's magnetic. A barrier is the distance from the Fermi level to the film's band edge, extrapolated to its outermost cations along the straight line of the electrostatic potential at its middle's atoms, whose slope is the field. In a polar (001) fluorite that line is fitted with a tail from each face, which falls to 31% a plane, so its field is the one that the middle would have without the faces' distortions. The values with HSE06's edges are r²SCAN+rVV10's, moved by HSE06's shift of the edge in the film's bulk, so for one bulk their changes are r²SCAN+rVV10's own. These ideal interfaces miss our marks against measured ones, which are rough, oxidised and full of defects. Our 52 barriers with HSE06's edges are a mean of 0.6 eV (28%) off, counting three that we couldn't calculate as wholly wrong, and their changes between electrodes 0.47 eV (94%), with 71% of signs right. In GaN the Fermi level always came out too near the valence band, by up to 1.2 eV. In our own tests, HSE06 in the whole stack differed from its edges alone by a mean of 0.15 eV, and by up to 0.7 (25%). An electrode twice as thick moved two stacks' barriers by up to 0.07 eV (3%), and Quantum ESPRESSO matched VASP's PBEsol barriers to a mean of 0.01 eV (under 1%). Faces of nearly the same energy can have very different barriers, and the search can miss a lower one. Between HfO₂, Hf₀.₅Zr₀.₅O₂ and ZrO₂ on one electrode, beyond the usual shift between those films, 30% of the barriers differed by over 0.25 eV (14% of their mean), and the worst by 2.5 eV, which can reverse the change on switching. So such a difference may come from the face that was found, and not from the film or electrode."], "members": [{"member": "AlN", "note": "Its cell has 25 Å², with an electrode strained by up to 1%. The film is reconstructed at the face that the polarisation points towards, which can move a barrier by several tenths of an eV. It has doubts on the k-mesh and a band edge that may pin a lower method.", "HSE06's edges on r²SCAN+rVV10's line-up": 0.54}, {"member": "Al₀.₆₇Sc₀.₃₃N", "note": "Its cell has 83 Å², with an electrode strained by up to 1%.", "HSE06's edges on r²SCAN+rVV10's line-up": 1.18}]}, {"quantity": "the electron barrier at the top electrode, with the polarisation pointing towards it, in eV", "methods_and_checks": ["Each is a shorted, periodic stack at 0 K, relaxed in r²SCAN+rVV10 in VASP from one domain, with interfaces that the learned potential PET-MAD proposed. The other methods are single points on that structure. The electrodes are strained onto the film, by amounts and in cells that can differ between members. An alloy is one ordered arrangement. A stack with an electrode of pure Fe, Co or Ni has collinear spin, and any other has no spin, even if it's magnetic. A barrier is the distance from the Fermi level to the film's band edge, extrapolated to its outermost cations along the straight line of the electrostatic potential at its middle's atoms, whose slope is the field. In a polar (001) fluorite that line is fitted with a tail from each face, which falls to 31% a plane, so its field is the one that the middle would have without the faces' distortions. These ideal interfaces miss our marks against measured ones, which are rough, oxidised and full of defects. Our 52 barriers with HSE06's edges are a mean of 0.6 eV (28%) off, counting three that we couldn't calculate as wholly wrong, and their changes between electrodes 0.47 eV (94%), with 71% of signs right. In GaN the Fermi level always came out too near the valence band, by up to 1.2 eV. In our own tests, HSE06 in the whole stack differed from its edges alone by a mean of 0.15 eV, and by up to 0.7 (25%). An electrode twice as thick moved two stacks' barriers by up to 0.07 eV (3%), and Quantum ESPRESSO matched VASP's PBEsol barriers to a mean of 0.01 eV (under 1%). Faces of nearly the same energy can have very different barriers, and the search can miss a lower one. Between HfO₂, Hf₀.₅Zr₀.₅O₂ and ZrO₂ on one electrode, beyond the usual shift between those films, 30% of the barriers differed by over 0.25 eV (14% of their mean), and the worst by 2.5 eV, which can reverse the change on switching. So such a difference may come from the face that was found, and not from the film or electrode."], "members": [{"member": "AlN", "note": "Its cell has 25 Å², with an electrode strained by up to 1%. The film is reconstructed at the face that the polarisation points towards, which can move a barrier by several tenths of an eV. It has doubts on the k-mesh and a band edge that may pin a lower method.", "r²SCAN+rVV10": 0.44, "PBEsol": 0.18, "LDA": 0.23, "RPBE": 0.18, "TASK": 1.01}, {"member": "Al₀.₆₇Sc₀.₃₃N", "note": "Its cell has 83 Å², with an electrode strained by up to 1%.", "r²SCAN+rVV10": 0.84, "PBEsol": 0.61, "LDA": 0.55, "RPBE": 0.71, "TASK": 1.14}], "agreement": {"margin": 0.05, "all methods": {"on_each_member's_sign": {"agree": 2, "disagree": 0}, "on_each_pair's_order": {"agree": 1, "disagree": 0}}, "PBEsol against r²SCAN+rVV10": {"on_each_member's_sign": {"agree": 2, "disagree": 0}, "on_each_pair's_order": {"agree": 1, "disagree": 0}, "mean_difference": -0.245, "mean_absolute_difference_as_percent_of_the_mean_size": 38.3, "mean_absolute_difference_in_changes_between_members_as_percent_of_their_mean_size": 7.5}, "LDA against r²SCAN+rVV10": {"on_each_member's_sign": {"agree": 2, "disagree": 0}, "on_each_pair's_order": {"agree": 1, "disagree": 0}, "mean_difference": -0.25, "mean_absolute_difference_as_percent_of_the_mean_size": 39.1, "mean_absolute_difference_in_changes_between_members_as_percent_of_their_mean_size": 20.0}, "RPBE against r²SCAN+rVV10": {"on_each_member's_sign": {"agree": 2, "disagree": 0}, "on_each_pair's_order": {"agree": 1, "disagree": 0}, "mean_difference": -0.195, "mean_absolute_difference_as_percent_of_the_mean_size": 30.5, "mean_absolute_difference_in_changes_between_members_as_percent_of_their_mean_size": 32.5}, "TASK against r²SCAN+rVV10": {"on_each_member's_sign": {"agree": 2, "disagree": 0}, "on_each_pair's_order": {"agree": 1, "disagree": 0}, "mean_difference": 0.435, "mean_absolute_difference_as_percent_of_the_mean_size": 68.0, "mean_absolute_difference_in_changes_between_members_as_percent_of_their_mean_size": 67.5}}}, {"quantity": "the electron barrier at the top electrode, with the polarisation pointing away from it, with HSE06's band edges, in eV", "methods_and_checks": ["Each is a shorted, periodic stack at 0 K, relaxed in r²SCAN+rVV10 in VASP from one domain, with interfaces that the learned potential PET-MAD proposed. The other methods are single points on that structure. The electrodes are strained onto the film, by amounts and in cells that can differ between members. An alloy is one ordered arrangement. A stack with an electrode of pure Fe, Co or Ni has collinear spin, and any other has no spin, even if it's magnetic. A barrier is the distance from the Fermi level to the film's band edge, extrapolated to its outermost cations along the straight line of the electrostatic potential at its middle's atoms, whose slope is the field. In a polar (001) fluorite that line is fitted with a tail from each face, which falls to 31% a plane, so its field is the one that the middle would have without the faces' distortions. The values with HSE06's edges are r²SCAN+rVV10's, moved by HSE06's shift of the edge in the film's bulk, so for one bulk their changes are r²SCAN+rVV10's own. These ideal interfaces miss our marks against measured ones, which are rough, oxidised and full of defects. Our 52 barriers with HSE06's edges are a mean of 0.6 eV (28%) off, counting three that we couldn't calculate as wholly wrong, and their changes between electrodes 0.47 eV (94%), with 71% of signs right. In GaN the Fermi level always came out too near the valence band, by up to 1.2 eV. In our own tests, HSE06 in the whole stack differed from its edges alone by a mean of 0.15 eV, and by up to 0.7 (25%). An electrode twice as thick moved two stacks' barriers by up to 0.07 eV (3%), and Quantum ESPRESSO matched VASP's PBEsol barriers to a mean of 0.01 eV (under 1%). Faces of nearly the same energy can have very different barriers, and the search can miss a lower one. Between HfO₂, Hf₀.₅Zr₀.₅O₂ and ZrO₂ on one electrode, beyond the usual shift between those films, 30% of the barriers differed by over 0.25 eV (14% of their mean), and the worst by 2.5 eV, which can reverse the change on switching. So such a difference may come from the face that was found, and not from the film or electrode."], "members": [{"member": "AlN", "note": "Its cell has 25 Å², with an electrode strained by up to 1%. The film is reconstructed at the face that the polarisation points towards, which can move a barrier by several tenths of an eV. It has doubts on the k-mesh and a band edge that may pin a lower method.", "HSE06's edges on r²SCAN+rVV10's line-up": 2.48}, {"member": "Al₀.₆₇Sc₀.₃₃N", "note": "Its cell has 83 Å², with an electrode strained by up to 1%.", "HSE06's edges on r²SCAN+rVV10's line-up": 1.66}]}, {"quantity": "the electron barrier at the top electrode, with the polarisation pointing away from it, in eV", "methods_and_checks": ["Each is a shorted, periodic stack at 0 K, relaxed in r²SCAN+rVV10 in VASP from one domain, with interfaces that the learned potential PET-MAD proposed. The other methods are single points on that structure. The electrodes are strained onto the film, by amounts and in cells that can differ between members. An alloy is one ordered arrangement. A stack with an electrode of pure Fe, Co or Ni has collinear spin, and any other has no spin, even if it's magnetic. A barrier is the distance from the Fermi level to the film's band edge, extrapolated to its outermost cations along the straight line of the electrostatic potential at its middle's atoms, whose slope is the field. In a polar (001) fluorite that line is fitted with a tail from each face, which falls to 31% a plane, so its field is the one that the middle would have without the faces' distortions. These ideal interfaces miss our marks against measured ones, which are rough, oxidised and full of defects. Our 52 barriers with HSE06's edges are a mean of 0.6 eV (28%) off, counting three that we couldn't calculate as wholly wrong, and their changes between electrodes 0.47 eV (94%), with 71% of signs right. In GaN the Fermi level always came out too near the valence band, by up to 1.2 eV. In our own tests, HSE06 in the whole stack differed from its edges alone by a mean of 0.15 eV, and by up to 0.7 (25%). An electrode twice as thick moved two stacks' barriers by up to 0.07 eV (3%), and Quantum ESPRESSO matched VASP's PBEsol barriers to a mean of 0.01 eV (under 1%). Faces of nearly the same energy can have very different barriers, and the search can miss a lower one. Between HfO₂, Hf₀.₅Zr₀.₅O₂ and ZrO₂ on one electrode, beyond the usual shift between those films, 30% of the barriers differed by over 0.25 eV (14% of their mean), and the worst by 2.5 eV, which can reverse the change on switching. So such a difference may come from the face that was found, and not from the film or electrode."], "members": [{"member": "AlN", "note": "Its cell has 25 Å², with an electrode strained by up to 1%. The film is reconstructed at the face that the polarisation points towards, which can move a barrier by several tenths of an eV. It has doubts on the k-mesh and a band edge that may pin a lower method.", "r²SCAN+rVV10": 2.39, "PBEsol": 1.91, "LDA": 2.01, "RPBE": 2.01, "TASK": 3.15}, {"member": "Al₀.₆₇Sc₀.₃₃N", "note": "Its cell has 83 Å², with an electrode strained by up to 1%.", "r²SCAN+rVV10": 1.33, "PBEsol": 1.05, "LDA": 1.01, "RPBE": 1.16, "TASK": 1.67}], "agreement": {"margin": 0.05, "all methods": {"on_each_member's_sign": {"agree": 2, "disagree": 0}, "on_each_pair's_order": {"agree": 1, "disagree": 0}}, "PBEsol against r²SCAN+rVV10": {"on_each_member's_sign": {"agree": 2, "disagree": 0}, "on_each_pair's_order": {"agree": 1, "disagree": 0}, "mean_difference": -0.38, "mean_absolute_difference_as_percent_of_the_mean_size": 20.4, "mean_absolute_difference_in_changes_between_members_as_percent_of_their_mean_size": 18.9}, "LDA against r²SCAN+rVV10": {"on_each_member's_sign": {"agree": 2, "disagree": 0}, "on_each_pair's_order": {"agree": 1, "disagree": 0}, "mean_difference": -0.35, "mean_absolute_difference_as_percent_of_the_mean_size": 18.8, "mean_absolute_difference_in_changes_between_members_as_percent_of_their_mean_size": 5.7}, "RPBE against r²SCAN+rVV10": {"on_each_member's_sign": {"agree": 2, "disagree": 0}, "on_each_pair's_order": {"agree": 1, "disagree": 0}, "mean_difference": -0.275, "mean_absolute_difference_as_percent_of_the_mean_size": 14.8, "mean_absolute_difference_in_changes_between_members_as_percent_of_their_mean_size": 19.8}, "TASK against r²SCAN+rVV10": {"on_each_member's_sign": {"agree": 2, "disagree": 0}, "on_each_pair's_order": {"agree": 1, "disagree": 0}, "mean_difference": 0.55, "mean_absolute_difference_as_percent_of_the_mean_size": 29.6, "mean_absolute_difference_in_changes_between_members_as_percent_of_their_mean_size": 39.6}}}, {"quantity": "the upward polarisation in the film's middle, as a share of the bulk's at the same strain, after relaxing from the upward state", "methods_and_checks": ["Each is a shorted, periodic stack at 0 K, relaxed in r²SCAN+rVV10 in VASP from one domain, with interfaces that the learned potential PET-MAD proposed. The other methods are single points on that structure. The electrodes are strained onto the film, by amounts and in cells that can differ between members. An alloy is one ordered arrangement. A stack with an electrode of pure Fe, Co or Ni has collinear spin, and any other has no spin, even if it's magnetic. The barriers' changes on switching also miss our mark. Eight are a mean of 0.7 eV (130%) from measured ones, which is worse than guessing no change. SrRuO₃'s screening length on BaTiO₃ is 2.1 and 3.4 times two measured ones. An electrode twice as thick moved two stacks' changes by 0.05 eV (14 and 10%). Faces of nearly the same energy can have very different barriers, and the search can miss a lower one. Between HfO₂, Hf₀.₅Zr₀.₅O₂ and ZrO₂ on one electrode, beyond the usual shift between those films, 30% of the barriers differed by over 0.25 eV (14% of their mean), and the worst by 2.5 eV, which can reverse the change on switching. So such a difference may come from the face that was found, and not from the film or electrode."], "members": [{"member": "AlN", "note": "Its cell has 25 Å², with an electrode strained by up to 1%. The film is reconstructed at the face that the polarisation points towards, which can move a barrier by several tenths of an eV. It has doubts on the k-mesh and a band edge that may pin a lower method.", "r²SCAN+rVV10": 0.94}, {"member": "Al₀.₆₇Sc₀.₃₃N", "note": "Its cell has 83 Å², with an electrode strained by up to 1%.", "r²SCAN+rVV10": 0.98}]}, {"quantity": "the downward polarisation in the film's middle, as a share of the bulk's at the same strain, after relaxing from the downward state", "methods_and_checks": ["Each is a shorted, periodic stack at 0 K, relaxed in r²SCAN+rVV10 in VASP from one domain, with interfaces that the learned potential PET-MAD proposed. The other methods are single points on that structure. The electrodes are strained onto the film, by amounts and in cells that can differ between members. An alloy is one ordered arrangement. A stack with an electrode of pure Fe, Co or Ni has collinear spin, and any other has no spin, even if it's magnetic. The barriers' changes on switching also miss our mark. Eight are a mean of 0.7 eV (130%) from measured ones, which is worse than guessing no change. SrRuO₃'s screening length on BaTiO₃ is 2.1 and 3.4 times two measured ones. An electrode twice as thick moved two stacks' changes by 0.05 eV (14 and 10%). Faces of nearly the same energy can have very different barriers, and the search can miss a lower one. Between HfO₂, Hf₀.₅Zr₀.₅O₂ and ZrO₂ on one electrode, beyond the usual shift between those films, 30% of the barriers differed by over 0.25 eV (14% of their mean), and the worst by 2.5 eV, which can reverse the change on switching. So such a difference may come from the face that was found, and not from the film or electrode."], "members": [{"member": "AlN", "note": "Its cell has 25 Å², with an electrode strained by up to 1%. The film is reconstructed at the face that the polarisation points towards, which can move a barrier by several tenths of an eV. It has doubts on the k-mesh and a band edge that may pin a lower method.", "r²SCAN+rVV10": 1.02}, {"member": "Al₀.₆₇Sc₀.₃₃N", "note": "Its cell has 83 Å², with an electrode strained by up to 1%.", "r²SCAN+rVV10": 1.03}]}, {"quantity": "the top electrode's electron barrier with the polarisation pointing away from it, less that with it pointing towards it, in eV", "methods_and_checks": ["Each is a shorted, periodic stack at 0 K, relaxed in r²SCAN+rVV10 in VASP from one domain, with interfaces that the learned potential PET-MAD proposed. The other methods are single points on that structure. The electrodes are strained onto the film, by amounts and in cells that can differ between members. An alloy is one ordered arrangement. A stack with an electrode of pure Fe, Co or Ni has collinear spin, and any other has no spin, even if it's magnetic. A barrier is the distance from the Fermi level to the film's band edge, extrapolated to its outermost cations along the straight line of the electrostatic potential at its middle's atoms, whose slope is the field. In a polar (001) fluorite that line is fitted with a tail from each face, which falls to 31% a plane, so its field is the one that the middle would have without the faces' distortions. A cubic electrode on a perovskite starts from one registry in both polarities, and otherwise each polarity has its own lowest interfaces. A change in their bonding can outweigh the imperfect screening, and reverse the sign. The barriers' changes on switching also miss our mark. Eight are a mean of 0.7 eV (130%) from measured ones, which is worse than guessing no change. SrRuO₃'s screening length on BaTiO₃ is 2.1 and 3.4 times two measured ones. An electrode twice as thick moved two stacks' changes by 0.05 eV (14 and 10%). Faces of nearly the same energy can have very different barriers, and the search can miss a lower one. Between HfO₂, Hf₀.₅Zr₀.₅O₂ and ZrO₂ on one electrode, beyond the usual shift between those films, 30% of the barriers differed by over 0.25 eV (14% of their mean), and the worst by 2.5 eV, which can reverse the change on switching. So such a difference may come from the face that was found, and not from the film or electrode."], "members": [{"member": "AlN", "note": "Its cell has 25 Å², with an electrode strained by up to 1%. The film is reconstructed at the face that the polarisation points towards, which can move a barrier by several tenths of an eV. It has doubts on the k-mesh and a band edge that may pin a lower method.", "r²SCAN+rVV10": 1.95, "PBEsol": 1.74, "LDA": 1.78, "RPBE": 1.82, "TASK": 2.14}, {"member": "Al₀.₆₇Sc₀.₃₃N", "note": "Its cell has 83 Å², with an electrode strained by up to 1%.", "r²SCAN+rVV10": 0.48, "PBEsol": 0.44, "LDA": 0.46, "RPBE": 0.45, "TASK": 0.53}], "agreement": {"margin": 0.05, "all methods": {"on_each_member's_sign": {"agree": 2, "disagree": 0}, "on_each_pair's_order": {"agree": 1, "disagree": 0}}, "PBEsol against r²SCAN+rVV10": {"on_each_member's_sign": {"agree": 2, "disagree": 0}, "on_each_pair's_order": {"agree": 1, "disagree": 0}, "mean_difference": -0.125, "mean_absolute_difference_as_percent_of_the_mean_size": 10.3, "mean_absolute_difference_in_changes_between_members_as_percent_of_their_mean_size": 11.6}, "LDA against r²SCAN+rVV10": {"on_each_member's_sign": {"agree": 2, "disagree": 0}, "on_each_pair's_order": {"agree": 1, "disagree": 0}, "mean_difference": -0.095, "mean_absolute_difference_as_percent_of_the_mean_size": 7.8, "mean_absolute_difference_in_changes_between_members_as_percent_of_their_mean_size": 10.2}, "RPBE against r²SCAN+rVV10": {"on_each_member's_sign": {"agree": 2, "disagree": 0}, "on_each_pair's_order": {"agree": 1, "disagree": 0}, "mean_difference": -0.08, "mean_absolute_difference_as_percent_of_the_mean_size": 6.6, "mean_absolute_difference_in_changes_between_members_as_percent_of_their_mean_size": 6.8}, "TASK against r²SCAN+rVV10": {"on_each_member's_sign": {"agree": 2, "disagree": 0}, "on_each_pair's_order": {"agree": 1, "disagree": 0}, "mean_difference": 0.12, "mean_absolute_difference_as_percent_of_the_mean_size": 9.9, "mean_absolute_difference_in_changes_between_members_as_percent_of_their_mean_size": 9.5}}}, {"quantity": "the top electrode's effective screening length, in Å", "methods_and_checks": ["Each is a shorted, periodic stack at 0 K, relaxed in r²SCAN+rVV10 in VASP from one domain, with interfaces that the learned potential PET-MAD proposed. The other methods are single points on that structure. The electrodes are strained onto the film, by amounts and in cells that can differ between members. An alloy is one ordered arrangement. A stack with an electrode of pure Fe, Co or Ni has collinear spin, and any other has no spin, even if it's magnetic. A barrier is the distance from the Fermi level to the film's band edge, extrapolated to its outermost cations along the straight line of the electrostatic potential at its middle's atoms, whose slope is the field. In a polar (001) fluorite that line is fitted with a tail from each face, which falls to 31% a plane, so its field is the one that the middle would have without the faces' distortions. The effective screening length is ε₀ times the barrier's change on switching, over the displacement field's. A cubic electrode on a perovskite starts from one registry in both polarities, and otherwise each polarity has its own lowest interfaces. A change in their bonding can outweigh the imperfect screening, and reverse the sign. The barriers' changes on switching also miss our mark. Eight are a mean of 0.7 eV (130%) from measured ones, which is worse than guessing no change. SrRuO₃'s screening length on BaTiO₃ is 2.1 and 3.4 times two measured ones. An electrode twice as thick moved two stacks' changes by 0.05 eV (14 and 10%). Faces of nearly the same energy can have very different barriers, and the search can miss a lower one. Between HfO₂, Hf₀.₅Zr₀.₅O₂ and ZrO₂ on one electrode, beyond the usual shift between those films, 30% of the barriers differed by over 0.25 eV (14% of their mean), and the worst by 2.5 eV, which can reverse the change on switching. So such a difference may come from the face that was found, and not from the film or electrode."], "members": [{"member": "AlN", "note": "Its cell has 25 Å², with an electrode strained by up to 1%. The film is reconstructed at the face that the polarisation points towards, which can move a barrier by several tenths of an eV. It has doubts on the k-mesh and a band edge that may pin a lower method.", "r²SCAN+rVV10": 0.066}, {"member": "Al₀.₆₇Sc₀.₃₃N", "note": "Its cell has 83 Å², with an electrode strained by up to 1%.", "r²SCAN+rVV10": 0.02}]}, {"quantity": "the built-in voltage, as the top's electron barrier less the bottom's at no displacement field, in V", "methods_and_checks": ["Each is a shorted, periodic stack at 0 K, relaxed in r²SCAN+rVV10 in VASP from one domain, with interfaces that the learned potential PET-MAD proposed. The other methods are single points on that structure. The electrodes are strained onto the film, by amounts and in cells that can differ between members. An alloy is one ordered arrangement. A stack with an electrode of pure Fe, Co or Ni has collinear spin, and any other has no spin, even if it's magnetic. A barrier is the distance from the Fermi level to the film's band edge, extrapolated to its outermost cations along the straight line of the electrostatic potential at its middle's atoms, whose slope is the field. In a polar (001) fluorite that line is fitted with a tail from each face, which falls to 31% a plane, so its field is the one that the middle would have without the faces' distortions. The four built-in voltages that we checked against measurements were a mean of 1.3 V (about 190%) off, and two had the wrong sign. Faces of nearly the same energy can have very different barriers, and the search can miss a lower one. Between HfO₂, Hf₀.₅Zr₀.₅O₂ and ZrO₂ on one electrode, beyond the usual shift between those films, 30% of the barriers differed by over 0.25 eV (14% of their mean), and the worst by 2.5 eV, which can reverse the change on switching. So such a difference may come from the face that was found, and not from the film or electrode."], "members": [{"member": "AlN", "note": "Its cell has 25 Å², with an electrode strained by up to 1%. The film is reconstructed at the face that the polarisation points towards, which can move a barrier by several tenths of an eV. It has doubts on the k-mesh and a band edge that may pin a lower method.", "r²SCAN+rVV10": -1.69, "PBEsol": -1.56, "LDA": -1.58, "RPBE": -1.59, "TASK": -1.86}, {"member": "Al₀.₆₇Sc₀.₃₃N", "note": "Its cell has 83 Å², with an electrode strained by up to 1%.", "r²SCAN+rVV10": -0.48, "PBEsol": -0.45, "LDA": -0.45, "RPBE": -0.44, "TASK": -0.56}], "agreement": {"margin": 0.05, "all methods": {"on_each_member's_sign": {"agree": 2, "disagree": 0}, "on_each_pair's_order": {"agree": 1, "disagree": 0}}, "PBEsol against r²SCAN+rVV10": {"on_each_member's_sign": {"agree": 2, "disagree": 0}, "on_each_pair's_order": {"agree": 1, "disagree": 0}, "mean_difference": 0.08, "mean_absolute_difference_as_percent_of_the_mean_size": 7.4, "mean_absolute_difference_in_changes_between_members_as_percent_of_their_mean_size": 8.3}, "LDA against r²SCAN+rVV10": {"on_each_member's_sign": {"agree": 2, "disagree": 0}, "on_each_pair's_order": {"agree": 1, "disagree": 0}, "mean_difference": 0.07, "mean_absolute_difference_as_percent_of_the_mean_size": 6.5, "mean_absolute_difference_in_changes_between_members_as_percent_of_their_mean_size": 6.6}, "RPBE against r²SCAN+rVV10": {"on_each_member's_sign": {"agree": 2, "disagree": 0}, "on_each_pair's_order": {"agree": 1, "disagree": 0}, "mean_difference": 0.07, "mean_absolute_difference_as_percent_of_the_mean_size": 6.5, "mean_absolute_difference_in_changes_between_members_as_percent_of_their_mean_size": 5.0}, "TASK against r²SCAN+rVV10": {"on_each_member's_sign": {"agree": 2, "disagree": 0}, "on_each_pair's_order": {"agree": 1, "disagree": 0}, "mean_difference": -0.125, "mean_absolute_difference_as_percent_of_the_mean_size": 11.5, "mean_absolute_difference_in_changes_between_members_as_percent_of_their_mean_size": 7.4}}}, {"quantity": "the energy polarised upwards less downwards, in J/m²", "methods_and_checks": ["Each is a shorted, periodic stack at 0 K, relaxed in r²SCAN+rVV10 in VASP from one domain, with interfaces that the learned potential PET-MAD proposed. The other methods are single points on that structure. The electrodes are strained onto the film, by amounts and in cells that can differ between members. An alloy is one ordered arrangement. A stack with an electrode of pure Fe, Co or Ni has collinear spin, and any other has no spin, even if it's magnetic. These energies have no measured values to be checked against. Faces of nearly the same energy can have very different barriers, and the search can miss a lower one. Between HfO₂, Hf₀.₅Zr₀.₅O₂ and ZrO₂ on one electrode, beyond the usual shift between those films, 30% of the barriers differed by over 0.25 eV (14% of their mean), and the worst by 2.5 eV, which can reverse the change on switching. So such a difference may come from the face that was found, and not from the film or electrode."], "members": [{"member": "AlN", "note": "Its cell has 25 Å², with an electrode strained by up to 1%. The film is reconstructed at the face that the polarisation points towards, which can move a barrier by several tenths of an eV. It has doubts on the k-mesh and a band edge that may pin a lower method.", "r²SCAN+rVV10": 0.3, "PBEsol": 0.36, "LDA": 0.28, "RPBE": 0.42}, {"member": "Al₀.₆₇Sc₀.₃₃N", "note": "Its cell has 83 Å², with an electrode strained by up to 1%.", "r²SCAN+rVV10": 0.51, "PBEsol": 0.45, "LDA": 0.44, "RPBE": 0.49}], "agreement": {"margin": 0.03, "all methods": {"on_each_member's_sign": {"agree": 2, "disagree": 0}, "on_each_pair's_order": {"agree": 1, "disagree": 0}}, "PBEsol against r²SCAN+rVV10": {"on_each_member's_sign": {"agree": 2, "disagree": 0}, "on_each_pair's_order": {"agree": 1, "disagree": 0}, "mean_difference": 0.0, "mean_absolute_difference_as_percent_of_the_mean_size": 14.8, "mean_absolute_difference_in_changes_between_members_as_percent_of_their_mean_size": 57.1}, "LDA against r²SCAN+rVV10": {"on_each_member's_sign": {"agree": 2, "disagree": 0}, "on_each_pair's_order": {"agree": 1, "disagree": 0}, "mean_difference": -0.045, "mean_absolute_difference_as_percent_of_the_mean_size": 11.1, "mean_absolute_difference_in_changes_between_members_as_percent_of_their_mean_size": 23.8}, "RPBE against r²SCAN+rVV10": {"on_each_member's_sign": {"agree": 2, "disagree": 0}, "on_each_pair's_order": {"agree": 1, "disagree": 0}, "mean_difference": 0.05, "mean_absolute_difference_as_percent_of_the_mean_size": 17.3, "mean_absolute_difference_in_changes_between_members_as_percent_of_their_mean_size": 66.7}}}, {"quantity": "the energy of the change, with the film polarised upwards, in eV for each atom or OH added, removed or replaced, against the gases' molecules", "methods_and_checks": ["Each is a shorted, periodic stack at 0 K, relaxed in r²SCAN+rVV10 in VASP from one domain, with interfaces that the learned potential PET-MAD proposed. The other methods are single points on that structure. The electrodes are strained onto the film, by amounts and in cells that can differ between members. An alloy is one ordered arrangement. A stack with an electrode of pure Fe, Co or Ni has collinear spin, and any other has no spin, even if it's magnetic. These energies have no measured values to be checked against. Faces of nearly the same energy can have very different barriers, and the search can miss a lower one. Between HfO₂, Hf₀.₅Zr₀.₅O₂ and ZrO₂ on one electrode, beyond the usual shift between those films, 30% of the barriers differed by over 0.25 eV (14% of their mean), and the worst by 2.5 eV, which can reverse the change on switching. So such a difference may come from the face that was found, and not from the film or electrode."], "members": [{"member": "AlN", "note": "Its cell has 25 Å², with an electrode strained by up to 1%. The film is reconstructed at the face that the polarisation points towards, which can move a barrier by several tenths of an eV. It has doubts on the k-mesh and a band edge that may pin a lower method.", "r²SCAN+rVV10": 3.45, "PBEsol": 3.11, "LDA": 3.42, "RPBE": 2.74}, {"member": "Al₀.₆₇Sc₀.₃₃N", "note": "Its cell has 83 Å², with an electrode strained by up to 1%.", "r²SCAN+rVV10": 2.97, "PBEsol": 2.55, "LDA": 2.91, "RPBE": 2.16}], "agreement": {"margin": 0.05, "all methods": {"on_each_member's_sign": {"agree": 2, "disagree": 0}, "on_each_pair's_order": {"agree": 1, "disagree": 0}}, "PBEsol against r²SCAN+rVV10": {"on_each_member's_sign": {"agree": 2, "disagree": 0}, "on_each_pair's_order": {"agree": 1, "disagree": 0}, "mean_difference": -0.38, "mean_absolute_difference_as_percent_of_the_mean_size": 11.8, "mean_absolute_difference_in_changes_between_members_as_percent_of_their_mean_size": 16.7}, "LDA against r²SCAN+rVV10": {"on_each_member's_sign": {"agree": 2, "disagree": 0}, "on_each_pair's_order": {"agree": 1, "disagree": 0}, "mean_difference": -0.045, "mean_absolute_difference_as_percent_of_the_mean_size": 1.4, "mean_absolute_difference_in_changes_between_members_as_percent_of_their_mean_size": 6.2}, "RPBE against r²SCAN+rVV10": {"on_each_member's_sign": {"agree": 2, "disagree": 0}, "on_each_pair's_order": {"agree": 1, "disagree": 0}, "mean_difference": -0.76, "mean_absolute_difference_as_percent_of_the_mean_size": 23.7, "mean_absolute_difference_in_changes_between_members_as_percent_of_their_mean_size": 20.8}}}, {"quantity": "the energy of the change, with the film polarised downwards, in eV for each atom or OH added, removed or replaced, against the gases' molecules", "methods_and_checks": ["Each is a shorted, periodic stack at 0 K, relaxed in r²SCAN+rVV10 in VASP from one domain, with interfaces that the learned potential PET-MAD proposed. The other methods are single points on that structure. The electrodes are strained onto the film, by amounts and in cells that can differ between members. An alloy is one ordered arrangement. A stack with an electrode of pure Fe, Co or Ni has collinear spin, and any other has no spin, even if it's magnetic. These energies have no measured values to be checked against. Faces of nearly the same energy can have very different barriers, and the search can miss a lower one. Between HfO₂, Hf₀.₅Zr₀.₅O₂ and ZrO₂ on one electrode, beyond the usual shift between those films, 30% of the barriers differed by over 0.25 eV (14% of their mean), and the worst by 2.5 eV, which can reverse the change on switching. So such a difference may come from the face that was found, and not from the film or electrode."], "members": [{"member": "AlN", "note": "Its cell has 25 Å², with an electrode strained by up to 1%. The film is reconstructed at the face that the polarisation points towards, which can move a barrier by several tenths of an eV. It has doubts on the k-mesh and a band edge that may pin a lower method.", "r²SCAN+rVV10": 2.99, "PBEsol": 2.55, "LDA": 2.98, "RPBE": 2.09}, {"member": "Al₀.₆₇Sc₀.₃₃N", "note": "Its cell has 83 Å², with an electrode strained by up to 1%.", "r²SCAN+rVV10": 2.09, "PBEsol": 1.77, "LDA": 2.16, "RPBE": 1.31}], "agreement": {"margin": 0.05, "all methods": {"on_each_member's_sign": {"agree": 2, "disagree": 0}, "on_each_pair's_order": {"agree": 1, "disagree": 0}}, "PBEsol against r²SCAN+rVV10": {"on_each_member's_sign": {"agree": 2, "disagree": 0}, "on_each_pair's_order": {"agree": 1, "disagree": 0}, "mean_difference": -0.38, "mean_absolute_difference_as_percent_of_the_mean_size": 15.0, "mean_absolute_difference_in_changes_between_members_as_percent_of_their_mean_size": 13.3}, "LDA against r²SCAN+rVV10": {"on_each_member's_sign": {"agree": 2, "disagree": 0}, "on_each_pair's_order": {"agree": 1, "disagree": 0}, "mean_difference": 0.03, "mean_absolute_difference_as_percent_of_the_mean_size": 1.6, "mean_absolute_difference_in_changes_between_members_as_percent_of_their_mean_size": 8.9}, "RPBE against r²SCAN+rVV10": {"on_each_member's_sign": {"agree": 2, "disagree": 0}, "on_each_pair's_order": {"agree": 1, "disagree": 0}, "mean_difference": -0.84, "mean_absolute_difference_as_percent_of_the_mean_size": 33.1, "mean_absolute_difference_in_changes_between_members_as_percent_of_their_mean_size": 13.3}}}]}